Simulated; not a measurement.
{"series": "Knocking atoms off bare Mo(100), then modified (added Cl: 6 in the cell, or 7.6 per nm²), along the normal", "what_changes": "the kicked atoms", "about": "These values are gathered from the members' own records, and the series may have further members that aren't given here. A pair of members is compared in the methods that have both. The methods disagree on it if two put it in opposite orders, each by more than any stated margin, and it's otherwise too close to tell if one is within that margin. Signs are counted likewise. A percentage is null where the mean size is within the margin. Agreement between methods doesn't show that they're right.", "quantities": [{"quantity": "the least kick that takes it off, in eV", "methods_and_checks": ["Molecular dynamics in r²SCAN in VASP, on few k-points, with each threshold found to within 3%. Where surfaces are compared, each has one site, chosen for its few bonds to the host, and beside a foreign atom if any is. It needn't be the easiest site. A group's atoms all get the same velocity, and the threshold for a recoil of just one of them could be quite different. A sample was searched again in other functionals. Three thresholds in r²SCAN were checked against electron-beam damage. A threshold's largest part is the energy to free an atom, which was checked by 24 elements' cohesive energies, without zero-point or spin–orbit terms. In r²SCAN those are a mean of 0.36 eV (6%) off, and the differences between elements 0.51 eV (25%), of which 94% have the right sign. The three thresholds meet the marks that were set beforehand, but those differences miss theirs, of 20%, so a comparison between elemental solids is rough."], "members": [{"member": "Cl from atom 60, with 2 bonds to Mo", "r²SCAN": 4.52}, {"member": "MoCl from atom 48, with 11 bonds to Cl and Mo", "note": "It probably has to squeeze past another atom. Its own record lists doubts.", "r²SCAN": 8.51}, {"member": "MoCl₂ from atom 48, with 11 bonds to Mo", "note": "Its own record lists doubts.", "r²SCAN": 8.26}]}, {"quantity": "the frozen removal energy, in eV", "methods_and_checks": ["In VASP, on few k-points. The energy to take the kicked atoms far away with every atom frozen, theirs and the slab's, as single points on the r²SCAN structure. The slab and the free atoms are each neutral, and each the lowest that a few starting spins led to. The other methods start from r²SCAN's electronic states, and only rVV10 has long-range dispersion. Nothing relaxes, so it's more than a desorption energy. It can't be measured."], "members": [{"member": "Cl from atom 60, with 2 bonds to Mo", "r²SCAN": 4.4, "r²SCAN+rVV10": 4.61, "PBEsol": 4.67, "RPBE": 3.82}, {"member": "MoCl from atom 48, with 11 bonds to Cl and Mo", "note": "Its own record lists doubts.", "r²SCAN": 7.64, "r²SCAN+rVV10": 8.23, "PBEsol": 9.14, "RPBE": 6.8}, {"member": "MoCl₂ from atom 48, with 11 bonds to Mo", "note": "Its own record lists doubts.", "r²SCAN": 8.88, "r²SCAN+rVV10": 9.62, "PBEsol": 10.16, "RPBE": 7.55}], "agreement": {"margin": 0.1, "all methods": {"on_each_member's_sign": {"agree": 3, "disagree": 0}, "on_each_pair's_order": {"agree": 3, "disagree": 0}}, "r²SCAN+rVV10 against r²SCAN": {"on_each_member's_sign": {"agree": 3, "disagree": 0}, "on_each_pair's_order": {"agree": 3, "disagree": 0}, "mean_difference": 0.513, "mean_absolute_difference_as_percent_of_the_mean_size": 7.4, "mean_absolute_difference_in_changes_between_members_as_percent_of_their_mean_size": 11.8}, "PBEsol against r²SCAN": {"on_each_member's_sign": {"agree": 3, "disagree": 0}, "on_each_pair's_order": {"agree": 3, "disagree": 0}, "mean_difference": 1.02, "mean_absolute_difference_as_percent_of_the_mean_size": 14.6, "mean_absolute_difference_in_changes_between_members_as_percent_of_their_mean_size": 27.5}, "RPBE against r²SCAN": {"on_each_member's_sign": {"agree": 3, "disagree": 0}, "on_each_pair's_order": {"agree": 3, "disagree": 0}, "mean_difference": -0.917, "mean_absolute_difference_as_percent_of_the_mean_size": 13.1, "mean_absolute_difference_in_changes_between_members_as_percent_of_their_mean_size": 16.7}}}]}